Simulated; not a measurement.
{"material": "Co(0001) on SnO₂(101) (rutile structure)", "family": "metal films on oxides and halides", "design": {"metal": "Co(0001)", "substrate": "SnO2(101)"}, "interface": "Co(0001) on SnO₂(101) (rutile structure)", "metal_structure": "hcp", "model": "A clean film on a clean face, at 0 K. It is strained to a common cell with at least six of its atoms to a layer, and never to a smaller one or a multiple of that, even where the two lattices match, so it usually meets the face at many different sites. The work of adhesion is the work to part them, or twice the metal's surface energy if that is less. The contact angle follows from it by the Young–Dupré equation.", "method": "r²SCAN+rVV10 with PAW at 450 eV, in the DFT code. The learned potential PET-MAD searched for the face's reconstruction and the film's placing, and DFT relaxed the lowest that it found, with the ceramic's lower half held and the film's outer layers rigid. There is no dipole correction. Each material's crystal and surface energy, and an insulator's band edges, were calculated once beforehand, and aren't among this design's timed runs.", "check_against_measurements": {"summary": "The work of adhesion was compared with published wetting, mostly read at second hand (Harding 1970, Ogino 1973, Li 1992, Gladkikh 2015, and others). Nearly all is of liquid drops, whose works were divided by 0.78, the median ratio of the liquids' measured tensions to the calculated surface energies. On 46 pairs, changes were 0.73 J/m² off, against 0.84 for predicting none, but changes of substrate alone were no better than predicting none, and Fe, Co and Ni on silica came out about 1 J/m² too low. So the least change is supported only for a change of metal. A single contact angle, fitted to all pairs, does better, at 0.60. Pairs that reacted in the laboratory were left out, though some are allowed here, such as Ti on MgO. The angle was not scored, and the height and the barrier are unchecked. Three pairs that were found later, on Y₂O₃ and BaTiO₃, were missed by 0.4 to 0.6 J/m², and leave those figures nearly as they are. Only 16 of the listed crystals were compared, so the rest are unchecked, as are films of Sb, Bi and compounds.", "properties": {"work of adhesion": {"bar": "missed, with an error in a change of 0.73 J/m² where at most 0.45 was allowed, and 73% of signs right where 80% were needed", "least_change_taken_as_resolved": "0.8 J/m²"}}, "failed": {"a work of adhesion's change between two substrates": "an error in a change of 0.68 J/m², against a bar of 0.45 and 0.60 for predicting no change"}}, "warnings": ["A barrier below about 1 eV may be no barrier at all, since r²SCAN's Fermi level stops near its own conduction edge, which lies up to 0.8 eV below HSE06's.", "The pair was screened for reactions by a potential with no spin, which can miss this metal's."], "caution": "Some of these results are doubtful; see the notes after them.", "work_of_adhesion_J_per_m2": 2.38, "work_to_part_J_per_m2": 2.38, "work_to_part_before_sides_relax_J_per_m2": 3.34, "work_to_part_by_PET_MAD_J_per_m2": 2.45, "given_back_as_sides_relax_J_per_m2": {"film": 0.14, "ceramic": 0.83}, "contact_angle_degrees": 94, "metal_surface_energy_J_per_m2": 2.55, "ceramic_surface_energy_mean_of_both_faces_J_per_m2": 1.94, "first_layer_above_highest_ceramic_atom_angstrom": 1.49, "first_layer_to_nearest_ceramic_atom": {"Co–O": {"least_angstrom": 1.97, "mean_angstrom": 2.19, "film_atoms": 15, "film_atoms_near_the_least": 13, "near_means_within_angstrom": 0.35}, "Co–Sn": {"least_angstrom": 2.65, "mean_angstrom": 2.89, "film_atoms": 15, "film_atoms_near_the_least": 12, "near_means_within_angstrom": 0.35}}, "in_the_top_angstrom_of_a_cell_of_the_bare_face": "2 O and 2 Sn", "area_angstrom2": 81.5, "film_principal_strains": [0.0386, -0.0058], "angle_as_laid_between_film_shortest_in_plane_bond_and_face_shortest_repeat_degrees": 8.6, "k_mesh": [4, 3, 1], "electron_barrier_with_HSE06_edges_eV": -0.05, "ceramic_HSE06_gap_on_its_mesh_eV": 2.92, "barrier_range_over_the_middle_atoms_eV": 0.44, "barrier_definition": "The bulk's HSE06 conduction edge, lined up on the electrostatic potential at the slab's middle atoms, less the slab's r²SCAN+rVV10 Fermi level. The range is the span of those atoms' line-ups. That span is between single sites of a thin, relaxed slab, and isn't the mean's error. In 173 test designs the innermost atoms alone moved the mean by at most about 0.25 eV.", "bulk_HSE06_and_r2SCAN_edges_seconds_on_16_CPUs": 33, "structure_relaxed_by_PET_MAD": {"cell_angstrom": [[-5.723, 4.746, 0.0], [-5.723, -9.492, 0.0], [0.0, 0.0, 28.12]], "elements": ["O", "O", "O", "O", "O", "O", "Sn", "Sn", "Sn", "Sn", "Sn", "Sn", "O", "O", "O", "O", "O", "O", "O", "O", "O", "O", "O", "O", "Sn", "Sn", "Sn", "Sn", "Sn", "Sn", "O", "O", "O", "O", "O", "O", "O", "O", "O", "O", "O", "O", "Sn", "Sn", "Sn", "Sn", "Sn", "Sn", "O", "O", "O", "O", "O", "O", "O", "O", "O", "O", "O", "O", "Sn", "Sn", "Sn", "Sn", "Sn", "Sn", "O", "O", "O", "O", "O", "O", "Co", "Co", "Co", "Co", "Co", "Co", "Co", "Co", "Co", "Co", "Co", "Co", "Co", "Co", "Co", "Co", "Co", "Co", "Co", "Co", "Co", "Co", "Co", "Co", "Co", "Co", "Co", "Co", "Co", "Co", "Co", "Co", "Co", "Co", "Co", "Co", "Co", "Co", "Co", "Co", "Co", "Co", "Co", "Co", "Co", "Co", "Co", "Co", "Co", "Co", "Co", "Co", "Co", "Co", "Co", "Co", "Co", "Co", "Co", "Co"], "positions_angstrom": [[-4.739, -6.24, 5.5], [-4.739, 3.252, 5.5], [-4.739, -1.494, 5.5], [-7.601, -0.881, 5.5], [-7.601, -5.627, 5.5], [-1.878, -0.881, 5.5], [-6.362, -2.191, 6.372], [-6.362, -6.936, 6.372], [-6.362, 2.555, 6.372], [-9.223, -4.93, 6.372], [-3.501, -0.184, 6.372], [-3.501, -4.93, 6.372], [-8.072, -3.282, 7.063], [-2.35, 1.464, 7.063], [-2.35, -3.282, 7.063], [-5.211, -8.584, 7.063], [-5.211, 0.908, 7.063], [-5.211, -3.838, 7.063], [-6.555, -1.454, 8.25], [-6.555, -6.2, 8.25], [-6.555, 3.292, 8.25], [-3.694, -5.666, 8.251], [-9.416, -5.666, 8.251], [-3.694, -0.92, 8.251], [-8.227, -2.419, 8.975], [-8.227, -7.165, 8.975], [-2.504, -2.419, 8.975], [-11.088, -4.701, 8.975], [-5.366, 0.045, 8.975], [-5.366, -4.701, 8.975], [-7.017, -3.824, 9.797], [-1.295, 0.922, 9.797], [-7.017, 0.922, 9.797], [-9.879, -3.295, 9.797], [-4.156, 1.451, 9.797], [-4.156, -3.295, 9.797], [-5.471, -5.63, 10.837], [-5.47, 3.867, 10.846], [-5.479, -0.894, 10.855], [-8.339, -1.477, 10.854], [-8.336, -6.211, 10.843], [-2.615, -1.49, 10.85], [-4.296, -7.142, 11.626], [-4.289, 2.366, 11.62], [-4.288, -2.402, 11.644], [-7.129, -4.724, 11.647], [-1.437, 0.008, 11.636], [-7.157, 0.025, 11.641], [-5.926, -3.281, 12.59], [-5.931, -8.054, 12.512], [-5.968, 1.506, 12.481], [-8.742, -3.786, 12.558], [-3.059, 0.955, 12.532], [-3.047, -3.81, 12.597], [-4.49, -6.106, 13.37], [-4.403, 3.318, 13.442], [-4.363, -1.409, 13.418], [-7.268, -0.915, 13.482], [-7.275, -5.721, 13.443], [-1.566, -0.922, 13.467], [-5.969, -2.156, 14.385], [-6.034, -7.049, 14.337], [-6.035, 2.508, 14.32], [-8.902, -4.873, 14.319], [-3.222, -0.044, 14.346], [-3.235, -4.94, 14.364], [-7.285, -3.753, 15.565], [-1.836, 1.264, 15.264], [-2.069, -3.331, 15.617], [-10.325, -3.626, 15.018], [-4.972, 0.886, 14.972], [-4.658, -3.61, 15.237], [-1.205, -2.075, 16.697], [-3.184, -0.575, 16.87], [-3.576, -3.005, 16.68], [-3.872, -5.715, 16.822], [-5.006, 0.994, 16.813], [-5.474, -1.46, 16.855], [-5.782, -4.16, 16.665], [-6.161, -6.545, 16.867], [-6.667, -9.085, 16.791], [-7.349, 0.038, 16.787], [-7.728, -2.413, 16.758], [-8.139, -5.034, 16.725], [-8.428, -7.459, 16.79], [-10.08, -3.422, 16.833], [-10.406, -5.943, 16.839], [-1.709, -0.791, 18.699], [-3.623, 0.845, 18.705], [-4.024, -1.755, 18.714], [-4.394, -4.268, 18.678], [-5.55, 2.387, 18.686], [-5.924, -0.109, 18.713], [-6.305, -2.708, 18.7], [-6.685, -5.164, 18.707], [-7.066, -7.721, 18.734], [-2.131, -3.286, 18.705], [-8.193, -1.088, 18.701], [-8.601, -3.615, 18.698], [-8.964, -6.131, 18.672], [-4.768, -6.786, 18.728], [-10.908, -4.58, 18.69], [-1.238, -2.137, 20.616], [-3.146, -0.555, 20.616], [-3.527, -3.086, 20.616], [-3.909, -5.618, 20.616], [-5.053, 1.027, 20.616], [-5.435, -1.504, 20.616], [-5.816, -4.036, 20.616], [-6.198, -6.567, 20.616], [-6.579, -9.098, 20.616], [-7.342, 0.078, 20.616], [-7.724, -2.454, 20.616], [-8.105, -4.985, 20.616], [-8.487, -7.516, 20.616], [-10.013, -3.403, 20.616], [-10.394, -5.934, 20.616], [-1.747, -0.766, 22.62], [-3.654, 0.816, 22.62], [-4.036, -1.715, 22.62], [-4.417, -4.246, 22.62], [-5.562, 2.398, 22.62], [-5.943, -0.133, 22.62], [-6.325, -2.664, 22.62], [-6.706, -5.196, 22.62], [-7.088, -7.727, 22.62], [-2.128, -3.297, 22.62], [-8.232, -1.082, 22.62], [-8.614, -3.614, 22.62], [-8.995, -6.145, 22.62], [-4.799, -6.778, 22.62], [-10.903, -4.563, 22.62]]}, "structure_relaxed_by_DFT": {"cell_angstrom": [[-5.723, 4.746, 0.0], [-5.723, -9.492, 0.0], [0.0, 0.0, 28.12]], "elements": ["O", "O", "O", "O", "O", "O", "Sn", "Sn", "Sn", "Sn", "Sn", "Sn", "O", "O", "O", "O", "O", "O", "O", "O", "O", "O", "O", "O", "Sn", "Sn", "Sn", "Sn", "Sn", "Sn", "O", "O", "O", "O", "O", "O", "O", "O", "O", "O", "O", "O", "Sn", "Sn", "Sn", "Sn", "Sn", "Sn", "O", "O", "O", "O", "O", "O", "O", "O", "O", "O", "O", "O", "Sn", "Sn", "Sn", "Sn", "Sn", "Sn", "O", "O", "O", "O", "O", "O", "Co", "Co", "Co", "Co", "Co", "Co", "Co", "Co", "Co", "Co", "Co", "Co", "Co", "Co", "Co", "Co", "Co", "Co", "Co", "Co", "Co", "Co", "Co", "Co", "Co", "Co", "Co", "Co", "Co", "Co", "Co", "Co", "Co", "Co", "Co", "Co", "Co", "Co", "Co", "Co", "Co", "Co", "Co", "Co", "Co", "Co", "Co", "Co", "Co", "Co", "Co", "Co", "Co", "Co", "Co", "Co", "Co", "Co", "Co", "Co"], "positions_angstrom": [[-4.739, -6.24, 5.5], [-4.739, 3.252, 5.5], [-4.739, -1.494, 5.5], [-7.601, -0.881, 5.5], [-7.601, -5.627, 5.5], [-1.878, -0.881, 5.5], [-6.362, -2.191, 6.372], [-6.362, -6.936, 6.372], [-6.362, 2.555, 6.372], [-9.223, -4.93, 6.372], [-3.501, -0.184, 6.372], [-3.501, -4.93, 6.372], [-8.072, -3.282, 7.063], [-2.35, 1.464, 7.063], [-2.35, -3.282, 7.063], [-5.211, -8.584, 7.063], [-5.211, 0.908, 7.063], [-5.211, -3.838, 7.063], [-6.555, -1.454, 8.25], [-6.555, -6.2, 8.25], [-6.555, 3.292, 8.25], [-3.694, -5.666, 8.251], [-9.416, -5.666, 8.251], [-3.694, -0.92, 8.251], [-8.227, -2.419, 8.975], [-8.227, -7.165, 8.975], [-2.504, -2.419, 8.975], [-11.088, -4.701, 8.975], [-5.366, 0.045, 8.975], [-5.366, -4.701, 8.975], [-7.017, -3.824, 9.797], [-1.295, 0.922, 9.797], [-7.017, 0.922, 9.797], [-9.879, -3.295, 9.797], [-4.156, 1.451, 9.797], [-4.156, -3.295, 9.797], [-5.478, -5.627, 10.84], [-5.46, 3.868, 10.846], [-5.469, -0.905, 10.833], [-8.339, -1.483, 10.838], [-8.332, -6.226, 10.835], [-2.599, -1.488, 10.841], [-4.311, -7.112, 11.64], [-4.289, 2.366, 11.626], [-4.281, -2.393, 11.635], [-7.163, -4.732, 11.638], [-1.418, 0.007, 11.65], [-7.146, -0.002, 11.622], [-5.94, -3.305, 12.52], [-5.963, -8.008, 12.52], [-5.964, 1.477, 12.456], [-8.846, -3.833, 12.468], [-3.103, 0.894, 12.465], [-3.072, -3.845, 12.5], [-4.396, -6.193, 13.481], [-4.384, 3.239, 13.483], [-4.369, -1.503, 13.453], [-7.227, -0.912, 13.45], [-7.303, -5.635, 13.462], [-1.525, -0.908, 13.49], [-6.053, -2.304, 14.34], [-6.096, -6.996, 14.366], [-6.063, 2.401, 14.316], [-8.984, -4.789, 14.295], [-3.242, -0.061, 14.295], [-3.152, -4.833, 14.323], [-7.773, -3.305, 15.136], [-2.084, 1.464, 15.162], [-2.062, -3.146, 15.23], [-10.676, -3.898, 15.229], [-5.063, 0.69, 15.061], [-4.678, -3.721, 15.296], [-1.246, -1.688, 16.788], [-3.135, -0.104, 16.942], [-3.541, -2.522, 16.596], [-4.006, -5.174, 16.804], [-5.01, 1.526, 16.844], [-5.432, -0.917, 16.638], [-5.858, -3.522, 16.891], [-6.229, -6.068, 16.864], [-6.654, -8.691, 16.746], [-7.395, 0.51, 16.848], [-7.783, -1.927, 16.665], [-8.045, -4.464, 16.816], [-8.491, -7.013, 16.758], [-10.067, -2.87, 16.837], [-10.386, -5.453, 16.702], [-1.681, -0.291, 18.759], [-3.616, 1.324, 18.766], [-4.04, -1.251, 18.712], [-4.383, -3.726, 18.72], [-5.518, 2.895, 18.722], [-5.917, 0.36, 18.724], [-6.311, -2.114, 18.702], [-6.668, -4.704, 18.792], [-7.055, -7.27, 18.714], [-2.124, -2.807, 18.723], [-8.223, -0.595, 18.744], [-8.571, -3.1, 18.711], [-8.944, -5.644, 18.718], [-4.772, -6.298, 18.777], [-10.853, -4.08, 18.724], [-1.34, -1.63, 20.763], [-3.248, -0.048, 20.763], [-3.63, -2.579, 20.763], [-4.011, -5.11, 20.763], [-5.156, 1.534, 20.763], [-5.537, -0.997, 20.763], [-5.918, -3.528, 20.763], [-6.3, -6.06, 20.763], [-6.682, -8.591, 20.763], [-7.444, 0.585, 20.763], [-7.826, -1.946, 20.763], [-8.208, -4.478, 20.763], [-8.589, -7.009, 20.763], [-10.115, -2.896, 20.763], [-10.497, -5.427, 20.763], [-1.849, -0.259, 22.767], [-3.757, 1.323, 22.767], [-4.138, -1.208, 22.767], [-4.52, -3.739, 22.767], [-5.664, 2.905, 22.767], [-6.046, 0.374, 22.767], [-6.427, -2.157, 22.767], [-6.809, -4.688, 22.767], [-7.19, -7.22, 22.767], [-2.231, -2.79, 22.767], [-8.335, -0.575, 22.767], [-8.716, -3.106, 22.767], [-9.098, -5.638, 22.767], [-4.901, -6.27, 22.767], [-11.005, -4.056, 22.767]]}, "notes_on_the_results": {"known_limit": "The size of a negative barrier is unsure. Such a value says only that this method finds no barrier, with r²SCAN+rVV10's Fermi level above even HSE06's bulk conduction edge. Electrons can then enter the ceramic and bend its bands over 1 to 3 nm, so the value depends on the depth at which it's read, which here is the middle of a thin slab. On TiO₂ and titanates, and less so on NaTaO₃ and WO₃, a negative value may come more from the line-up than from bending, as it depends on which atoms place the edge. Which atoms place the edge correctly wasn't established."}, "run_times": ["search of a film's placings with PET-MAD (132 atoms): 95 s on 16 vCPUs (Intel Xeon).", "r²SCAN+rVV10 relaxation of a slab (132 atoms): 2,821 s on 60 vCPUs (AMD EPYC).", "r²SCAN+rVV10 relaxation of a slab, 4 runs (60 to 72 atoms): 112 to 989 s each on 16 vCPUs (AMD EPYC, Intel Xeon).", "r²SCAN+rVV10 levels of a slab (132 atoms): 183 s on 60 vCPUs (Intel Xeon)."]}